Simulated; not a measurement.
{"formula": "Na3CeNp2Se6", "space_group": "C2/m", "property": "effective masses", "method": {"name": "r²SCAN+rVV10 without spin–orbit coupling or phonons, as the bare bands' conductivity masses, averaged over each edge's carriers at 300 K", "program": "The DFT code and BoltzTraP2 26.3.1"}, "notes": ["A carrier's mass is the harmonic mean over directions.", "The distance to the next band is the least at one k-point, among the states within 0.1 eV of the edge.", "A density-of-states mass is that of one band with both spins which would hold as many carriers.", "The moments are held in their order, which a real crystal may have lost at 300 K. Another order, even of nearly the same energy, can halve or double a heavy mass.", "Values are capped at 50 mₑ. A heavier mass is only rough, and the interpolation's noise can make it far too light.", "In reality an actinide's 5f bands are much changed by spin–orbit coupling and by correlation, which are left out, so the figures for any edge that is made of them are only a rough guide.", "Coordinates of k are in the reciprocal axes of the conventional cell.", "The remaining notes are on the crystal's structure and ground state.", "r²SCAN leaves the 4f electron of trivalent Ce at the Fermi level, which can make an insulator a metal. A partly filled 4f shell has several states in r²SCAN, and a calculation can end in one that is up to 0.1 eV per atom above the lowest.", "A partly filled 5f shell has several states in r²SCAN, and a calculation can end in one that is up to 0.1 eV per atom above the lowest, with another gap and another ranking of the magnetic orders.", "The ground state's moments on neptunium are the spins alone, without the orbital moments that spin–orbit coupling brings. The real moments on neptunium, and their order, may be quite different, or they may vanish.", "r²SCAN puts the filled 5f levels of neptunium too high and the empty ones too low, so the real gap may be much wider than r²SCAN's.", "With spin–orbit coupling a gap in r²SCAN+rVV10 is usually too narrow, so it needn't be nearer the real one than the gap without.", "r²SCAN+rVV10 can choose the wrong magnetic order, or give one to a crystal that really has none."], "caution": "Some of these results are doubtful; see the notes after them.", "values": {"electron_mass_mₑ": 0.59, "electron_masses_by_direction_mₑ": {"along b": 0.45, "at 6° from the normal to the bc plane": 0.68, "at 6° from c": 0.74}, "electron_density_of_states_mass_mₑ": 0.84, "effective_density_of_conduction_states_at_300_K_per_cm3": 1.9e+19, "conduction_bottom_at": "zone-boundary point k = (0, 1, 0)", "distance_to_the_next_conduction_band_of_its_spin_eV": 0.19, "distance_to_the_conduction_bottom_of_the_other_spin_eV": 0.45, "hole_mass_mₑ": "over 50", "hole_masses_by_direction_mₑ": {"along b": "over 50", "at 17° from a": "over 50", "at 17° from the normal to the ab plane": "over 50"}, "hole_density_of_states_mass_mₑ": 19, "effective_density_of_valence_states_at_300_K_per_cm3": 2.1e+21, "valence_top_at": "Γ", "distance_to_the_next_valence_band_of_its_spin_eV": 0.11, "distance_to_the_valence_top_of_the_other_spin_eV": 1.76}, "structure": {"cell": {"a": 7.373, "b": 12.786, "c": 7.278, "beta": 109.78}, "sites": [["Na", "2a", 0, 0, 0], ["Na", "4g", 0, 0.3339, 0], ["Ce", "2d", 0, 0.5, 0.5], ["Np", "4h", 0, 0.1666, 0.5], ["Se", "4i", 0.243, 0, 0.7397], ["Se", "8j", 0.2479, 0.332, 0.7391]], "relaxed_in": "r²SCAN+rVV10", "starting_structure": "a calculated one from the Alexandria database"}, "ground_state": {"method": "r²SCAN+rVV10", "program": "dft", "energy_above_hull_meV_per_atom": 0, "magnetic_order": "ferromagnetic", "kind_of_order_is_decided_in_this_method": false}, "notes_on_the_results": {"notes": ["The valence band comes within 0.02 eV of its top at the zone-boundary point k = (0, 1, 0) too.", "Holes, whose edge lies at Γ: 170 mₑ along b, 350 at 17° from a and 720 at 17° from the normal to the ab plane, with a harmonic mean of 300. Their band comes within 0.02 eV of that edge at the zone-boundary point k = (0, 1, 0), where the gap counts as direct. Their density-of-states mass, that of one band with both spins which would hold as many carriers as all their valleys do, is 19.0 mₑ. At the edge's own wavevector, the next band of its spin lies 0.11 eV lower. Among the states within 0.1 eV of the edge, that vertical distance is no smaller. The other spin's edge lies about 1.76 eV lower.", "HSE06 puts a band edge in another valley, so the masses may differ from these.", "The gap of these bands, 0.67 eV, is well under HSE06's, 1.54, so their edges may be other states than the real ones, or have other shapes.", "The conduction band may be cerium's 4f, which r²SCAN misplaces.", "The remaining notes are on the crystal's structure and ground state.", "The magnetic order is undecided, since the lowest states are too close to rank with confidence.", "The gap depends on the order: in r²SCAN+rVV10 and on the same k-points, another state, with opposed spins and no net moment, has a gap that is 0.11 eV wider."], "on_the_method": {"known_error": "We have no test on magnets or on bands as narrow as its holes', whose masses depend strongly on the functional, and whose real carriers often hop as small polarons."}}, "run_times": {"this_property": ["r²SCAN+rVV10 single point with band energies, 6 runs (12 atoms, 150 k-points, spin-polarised): from 2.2 min (bands at 292 k-points) to 4.1 min (bands at 125 k-points) on 16 vCPUs, summing to 20 min.", "BoltzTraP2, band interpolation and Boltzmann transport (12 atoms, 10 bands, 702 irreducible k-points): 42 s on 4 vCPUs (AMD EPYC).", "Together these used 5.3 vCPU-hours."]}}